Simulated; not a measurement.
{"formula": "SrLaIrO6", "space_group": "P-31c", "property": "magnetic moments under pressure", "method": {"name": "r²SCAN, from cells of slightly less and more volume with the shape and atoms relaxed, at 0 K", "program": "dft", "known_error": "In our tests of r²SCAN on three strongly magnetic metals, the net moment's fall with pressure was within 12% of the measured one in two of them, but three times too small in YFe₂, and in 29 crystals whose d ln m/d ln V was 1 or more, another meta-GGA found no magnetic order in half, and typically differed by a factor of two in the rest."}, "notes": ["The values leave out spin–orbit coupling.", "The remaining notes are on the crystal's structure and ground state.", "Without a U, r²SCAN can turn an insulating oxide or halide with moments into a metal.", "The magnetic orders were compared without spin–orbit coupling, which is strong on Ir, and can change which is lowest.", "r²SCAN can give a metal moments that are too large, or that the real one lacks, and can choose the wrong order."], "structure": {"cell": {"a": 5.804, "c": 9.587}, "sites": [["Sr", "2b", 0, 0, 0], ["La", "2c", "1/3", "2/3", 0.25], ["Ir", "2d", "2/3", "1/3", 0.25], ["O", "12i", 0.0625, 0.3958, 0.6387]], "relaxed_in": "r²SCAN", "starting_structure": "a calculated one from the Alexandria database"}, "values": {"log_moment_slope_with_log_volume": 0.02, "hydrostatic_bulk_modulus_GPa": 55.5}, "ground_state": {"method": "r²SCAN", "program": "dft", "energy_above_hull_meV_per_atom": 125, "magnetic_order": "ferromagnetic"}, "notes_on_the_results": {"notes": ["With 2% less and more volume (steps of 0.02 in ln V), and the shape and atoms relaxed, in the same magnetic order, the pressure changes by +1.13 and −1.09 GPa, which is a bulk modulus of 55.5 GPa. Each 1% of volume changes a by 0.00% and c by 1.00%.", "The integral of the spin density's size, which is 0.23 μB per atom, changes by −0.05% when squeezed and by +0.04% when stretched, so d ln m/d ln V is 0.02. The net moment doesn't change."]}, "run_times": {"this_property": ["r²SCAN relaxation in a fixed cell, 7 runs (18 atoms, 320 k-points, spin-polarised): from 32 s (1 step) to 4.2 min (6 steps) on 16 vCPUs (AMD EPYC), summing to 11 min."]}}